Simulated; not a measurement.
{"formula": "VFe4Sn", "space_group": "F-43m", "property": "Mössbauer parameters", "of": {"nucleus": "119Sn"}, "method": {"name": "r²SCAN", "program": "dft", "known_error": "In our tests its isomer shifts missed 27 measured ones by 0.12 mm/s on average, and its splittings were typically a quarter off, and too large for tin(II)."}, "notes": ["The parameters are for atoms at rest. Velocities are for the γ ray of 23.87 keV.", "The hyperfine field rests on the calculated magnetic order, leaves out its orbital and dipolar parts, and isn't given as a value. At Sb in Pd₂MnSb it was 15% too large (Phys. Rev. C 13, OSTI 7362589).", "The isomer shift is against CaSnO₃ or SnO₂, from the density at the nucleus by a straight line that is fitted to the measured shifts of 27 sites. How well it ranks similar crystals hasn't been tested.", "The values leave out spin–orbit coupling.", "The remaining notes are on the crystal's structure and ground state.", "r²SCAN puts the magnetic metals Cr, Fe and Co too low in energy beside many of their compounds, so one that has been made can seem unstable, most of all where that element is among its competing phases. r²SCAN puts grey tin, the reference for Sn, about 0.1 eV per atom too far below white tin, the metal (against the real difference in Mehl et al., arXiv:2010.07168). So a metal's formation energy can be about 0.1 eV too high for each Sn atom, as our fit to measured intermetallics also finds, with a wide scatter. That changes its energy above the hull only where elemental Sn is a competing phase.", "r²SCAN can give a metal moments that are too large, or that the real one lacks, and can choose the wrong order."], "values": {"sites": {"Sn": {"isomer_shift_mm_per_s": 1.27, "quadrupole_splitting_mm_per_s": 0, "contact_hyperfine_field_T": null}}}, "structure": {"cell": {"a": 6.936}, "sites": [["V", "4a", 0, 0, 0], ["Fe", "16e", 0.6249, 0.6249, 0.6249], ["Sn", "4c", 0.25, 0.25, 0.25]], "relaxed_in": "r²SCAN", "starting_structure": "a calculated one from the Alexandria database"}, "ground_state": {"method": "r²SCAN", "program": "dft", "energy_above_hull_meV_per_atom": 90, "magnetic_order": "ferrimagnetic"}, "notes_on_the_results": {"notes": ["At Sn the calculation gives a contact hyperfine field of +51.7 T, counted as positive along the crystal's net spin moment.", "By Löwdin's projections, Sn's valence shell holds 1.44 s and 3.50 p electrons. These counts move charge from anions to cations, so they compare only between sites with like neighbours, and to about 0.03 electron. In a few test crystals an s electron was worth about +3.6 mm/s of shift, and a p electron −0.4."]}, "run_times": {"this_property": ["r²SCAN single point with electric field gradients (6 atoms, 17×17×17 k-mesh, spin-polarised): 31 s on 16 vCPUs (AMD EPYC).", "r²SCAN single point with electric field gradients (6 atoms, 13×13×13 k-mesh, spin-polarised): 2.1 min on 4 vCPUs (Intel Xeon).", "r²SCAN single point (6 atoms, 1,024 k-points, spin-polarised): 86 s on 4 vCPUs (Intel Xeon).", "Together these used 23 vCPU-minutes."]}}